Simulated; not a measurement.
{"formula": "Ca2Ag4Ga5", "space_group": "Immm", "property": "Bader charges", "method": {"name": "r²SCAN, with Bader's analysis of the density", "program": "our DFT code", "known_error": "In our tests on over 100 crystals, our DFT code's and VASP's mean charges of an element differed by 0.01 e in the median, and by about 0.3 e at most, in perchlorates, where our DFT code's match a calculation with all the electrons."}, "notes": ["Sites are numbered by element in the order of the structure's list, and are given only where an element's atoms differ by 0.05 e or more.", "A Bader charge is not an oxidation state: in a salt it's usually smaller, and in an alloy it also counts how the atoms share the space.", "Our own script averages the atoms' charges, and gives any maximum of the density on a bond between two like atoms of a non-metal or metalloid to those atoms.", "Electrons between the atoms, as in an electride, count as an atom's unless the density has a maximum there."], "caution": "The crystal's structure or ground state is in some doubt; see the notes after the results.", "structure": {"cell": {"a": 5.348, "b": 9.282, "c": 8.88}, "sites": [["Ca", "4i", 0, 0, 0.2368], ["Ag", "8l", 0, 0.3346, 0.2488], ["Ga", "2b", 0, 0.5, 0.5], ["Ga", "8n", 0.2525, 0.2714, 0]], "relaxed_in": "r²SCAN", "starting_structure": "a calculated one from the Alexandria database"}, "values": {"mean_charges_e": {"Ca": 1.4, "Ag": -0.51, "Ga": -0.15}, "charges_of_unlike_sites_e": {"Ga1": -0.32, "Ga2": -0.11}, "mean_basin_volumes_Å3": {"Ca": 14.4, "Ag": 21.7, "Ga": 21.0}}, "ground_state": {"method": "r²SCAN", "program": "our DFT code", "energy_above_hull_meV_per_atom": 106, "magnetic_order": "none"}, "notes_on_the_results": {"notes": ["The remaining notes are on the crystal's structure and ground state.", "The crystal's relaxation moved far from the starting structure."]}, "run_times": {"this_property": ["Our DFT code, r²SCAN single point with Bader charges (11 atoms, 500 k-points): 23 s on 16 vCPUs (Intel Xeon)."]}}